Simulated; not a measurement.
{"material": "amorphous Al₇₂La₂₈ oxide", "nominal_atomic_percent": {"Al": 28.8, "La": 11.2, "O": 60.0}, "how_its_cells_were_made": "The learned potential PET-MAD-S 1.6 cooled 6 melts of about 100 atoms (starting temperature 3600 to 3700 K) at 80 to 82 K/ps, with its pressure corrected to DFT's, to 45% of their starting temperature, and then to 300 K in a few ps. VASP, in r²SCAN+rVV10 without spin, then relaxed each glass's atoms and volume at 0 K. Springs kept the hot anions from pairing. So fast a quench leaves more disorder than a real glass has, and the composition may really crystallise or unmix.", "cell": "Number 2 of 6. One cell's values scatter about the glass's.", "atoms_in_the_cell": {"Al": 29, "La": 11, "O": 60}, "structure": {"method": "A learned potential's quench, last relaxed in r²SCAN+rVV10 by our DFT code.", "cubic_cell_side_angstrom": 10.993, "positions_angstrom": {"Al": [[9.56, 8.09, 8.0], [9.3, 2.2, 3.28], [5.07, 2.59, 6.91], [3.28, 7.58, 2.47], [5.54, 0.1, 7.9], [7.77, 1.23, 5.91], [0.38, 3.9, 4.43], [2.04, 3.24, 1.66], [2.44, 10.31, 7.89], [3.14, 10.95, 2.56], [4.75, 2.0, 2.37], [6.87, 6.48, 4.65], [0.69, 0.82, 5.04], [2.41, 9.4, 4.82], [4.08, 7.65, 9.27], [10.98, 9.14, 5.97], [1.86, 2.85, 6.97], [6.07, 6.46, 0.59], [8.17, 4.93, 2.19], [0.56, 3.42, 10.0], [8.14, 8.08, 2.27], [9.18, 10.26, 3.78], [3.65, 5.69, 0.12], [9.1, 10.82, 1.07], [4.15, 7.35, 6.32], [6.44, 8.48, 8.46], [9.23, 3.43, 8.04], [6.64, 3.55, 4.37], [9.58, 5.83, 6.01]], "La": [[3.32, 1.56, 10.17], [7.0, 2.63, 10.37], [10.16, 0.39, 8.98], [6.26, 5.27, 7.81], [3.5, 4.68, 4.73], [0.32, 6.89, 3.11], [5.92, 10.33, 0.53], [5.79, 9.78, 4.56], [9.16, 6.15, 10.43], [1.42, 9.03, 10.7], [1.21, 5.95, 8.14]], "O": [[3.07, 6.11, 6.81], [10.18, 5.19, 4.5], [1.55, 9.89, 6.46], [4.47, 6.74, 1.41], [1.77, 3.41, 8.66], [2.79, 6.54, 3.75], [0.14, 5.08, 10.25], [8.18, 0.7, 10.87], [10.35, 7.37, 6.53], [0.99, 8.37, 4.67], [7.95, 2.37, 4.49], [10.79, 2.25, 4.26], [7.08, 5.0, 0.79], [5.32, 1.87, 0.74], [1.81, 7.69, 1.51], [5.98, 3.81, 5.96], [5.23, 3.23, 3.44], [5.85, 0.57, 9.54], [7.88, 6.18, 6.04], [6.04, 1.16, 6.49], [8.96, 3.41, 2.1], [0.89, 1.47, 6.65], [3.48, 9.19, 3.19], [3.89, 8.97, 5.74], [7.84, 9.89, 1.98], [10.11, 2.67, 9.34], [5.27, 6.47, 5.3], [2.74, 6.68, 9.99], [9.56, 8.61, 3.26], [2.85, 8.78, 8.66], [5.17, 5.99, 10.1], [9.54, 0.61, 2.6], [1.37, 4.14, 5.84], [4.95, 0.32, 2.93], [1.39, 4.16, 3.01], [2.99, 1.86, 2.27], [10.66, 7.6, 9.27], [3.81, 0.41, 7.89], [8.04, 4.38, 8.99], [9.1, 6.42, 1.91], [7.87, 10.76, 4.9], [1.49, 0.05, 9.23], [3.21, 10.59, 0.76], [6.42, 9.73, 7.3], [6.95, 7.88, 3.63], [7.22, 5.06, 3.66], [3.48, 2.78, 6.33], [2.07, 0.07, 4.09], [7.96, 7.61, 8.62], [9.89, 9.68, 7.41], [10.35, 10.08, 0.11], [5.15, 7.4, 7.81], [7.2, 7.75, 0.74], [10.46, 10.56, 4.96], [5.35, 3.16, 8.56], [10.06, 4.75, 7.29], [1.2, 2.47, 0.31], [5.4, 8.73, 9.87], [8.62, 1.95, 7.27], [3.22, 4.16, 0.71]]}}, "density": {"method": "The volume that VASP's r²SCAN+rVV10 gave after the learned potential's quench.", "known_error": "It was 4% from the measured density (root mean square) in 45 oxide glasses and dense films.", "g_per_cm3": 4.09}, "thermal_conductivity": {"method": "Calculated by the harmonic theory of Allen and Feldman, in r²SCAN+rVV10 without spin, by our plane-wave PAW DFT code. That relaxed the cell's atoms again at its volume, to 0.003 eV/Å, and found its force constants by perturbation theory, at 500 eV and Γ. They were interpolated to 4×4×4 wavevectors, with the long-ranged forces of the Born charges. A mode's diffusivity sums its couplings to the others by the heat flux, and we gave that sum's delta function a Gaussian's standard deviation of 1.3 meV, which is four spacings of the lower half of the modes. The modes have Bose–Einstein statistics, and the structure is frozen at every temperature. Anharmonicity, the long free paths of sound waves, any electrons' heat and a film's interfaces are left out.", "known_error": "It usually reads low, and it failed its check on films. For about 55 bulk oxide glasses at room temperature, it gave a median 0.8 of the measured value, and 0.65 to 1.1 for eight in ten. About a quarter of those were measured as diffusivities, which we multiplied by our own heat capacities. For 19 oxide and nitride films the median was 0.8 too, but that range was 0.5 to 1.6, and it predicted the changes between one laboratory's films no better than assuming none. In–Zn and In–Ga–Zn oxides read 0.45 to 0.75, and no oxide of Hf or Zr could be checked. Other temperatures are nearly unchecked, and the cold values can be much lower still, as Si₃N₄'s was at 100 K.", "at_300_k_w_per_m_k": 0.912, "along_x_y_and_z_at_300_k_w_per_m_k": [0.937, 0.918, 0.88], "by_temperature_w_per_m_k": {"100 K": 0.411, "150 K": 0.6, "200 K": 0.739, "250 K": 0.839, "300 K": 0.912, "400 K": 1.01, "500 K": 1.06, "600 K": 1.09}}, "dielectric_response": {"method": "Perturbation theory in r²SCAN+rVV10 by our DFT code, on a shifted 2×2×2 mesh, with the ions' part from the harmonic modes at Γ. One soft mode can dominate that part in a cell.", "known_error": "These weren't themselves checked against measurements. In 356 oxide cells both constants were a median 2% above those of a method in VASP, whose static constant erred by about 25% against measured oxides. That one was 1.6 to 1.8 times too high for five of nine films with much La or Zr, and only 0.4 to 0.6 of the four highest measured constants, those of Nb₂O₅, SrTa₂O₆, LaLuO₃ and a bismuth borate.", "electronic_dielectric_constant": 3.13, "static_dielectric_constant": 12.6, "mean_born_charges_e": {"Al": 2.66, "La": 3.9, "O": -2.0}}, "run_times": ["r²SCAN+rVV10 relaxation, perturbation theory with a field and Allen–Feldman sums in our DFT code (100 atoms): 485 s on 16 vCPUs (AMD EPYC)."]}